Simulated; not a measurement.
{"formula": "HfHTeBr", "space_group": "R3m", "property": "Bader charges", "method": {"name": "r²SCAN+rVV10, with Bader's analysis of the density", "program": "our DFT code", "known_error": "In our tests on over 100 crystals, our DFT code's and VASP's mean charges of an element differed by 0.01 e in the median, and by about 0.3 e at most, in perchlorates, where our DFT code's match a calculation with all the electrons."}, "notes": ["A Bader charge is not an oxidation state: in a salt it's usually smaller, and in an alloy it also counts how the atoms share the space.", "Our own script averages the atoms' charges, and gives any maximum of the density on a bond between two like atoms of a non-metal or metalloid to those atoms.", "The values leave out spin–orbit coupling.", "The remaining notes are on the crystal's structure and ground state.", "The gap in r²SCAN+rVV10 is typically 20 to 30% too narrow, by our tests.", "With spin–orbit coupling a gap in r²SCAN+rVV10 is usually too narrow, so it needn't be nearer the real one than the gap without."], "values": {"mean_charges_e": {"Hf": 1.91, "H": -0.59, "Te": -0.7, "Br": -0.62}, "mean_basin_volumes_Å3": {"Hf": 12.9, "H": 6.0, "Te": 34.5, "Br": 29.8}}, "structure": {"cell": {"a": 3.649, "c": 21.648}, "sites": [["Hf", "3a", 0, 0, 0], ["H", "3a", 0, 0, 0.3349], ["Te", "3a", 0, 0, 0.577], ["Br", "3a", 0, 0, 0.7533]], "relaxed_in": "r²SCAN+rVV10", "starting_structure": "a calculated one from the Alexandria database"}, "ground_state": {"method": "r²SCAN+rVV10", "program": "our DFT code", "energy_above_hull_meV_per_atom": 0, "magnetic_order": "none"}, "run_times": {"this_property": ["Our DFT code, r²SCAN+rVV10 single point with Bader charges (4 atoms, 500 k-points): 13 s on 4 vCPUs (Intel Xeon)."]}}